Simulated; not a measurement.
{"formula": "Sr5Ag2Ga", "space_group": "I4/mcm", "property": "relaxed structure and formation energy", "method": {"name": "r²SCAN", "program": "dft", "known_error": "On alloys and other crystals with few anions or none in our tests, it missed measured formation enthalpies by 0.05 eV per atom and volumes by 1.5% on average. Its competing phases and elements may have used any of our builds. Put on one zero, their energies agreed within 0.13 meV per atom in nine of ten, but about one magnetic run in fifty ended in another state."}, "notes": ["A learned potential took the relaxation's first steps, and DFT finished it. No distortion of lower symmetry was looked for, except any that an order of spins or orbitals brings, so the crystal may be unstable against one.", "The hull is built from a list of measured and predicted phases of these elements, in the same method. Most of those were relaxed by a learned potential and then loosely by DFT, which in a few left the potential's cell as it was.", "In our tests the cohesive energies of 22 transition metals missed by 0.4 eV per atom on average, and a compound carries its elements' errors in proportion.", "The states at the Fermi level are averaged over about 0.1 eV.", "A label such as Sr1 counts that element's sites, in the structure's order.", "The formation energy is relative to fcc Sr (ferromagnetic in r²SCAN, unlike the real metal; the moments lower that metal by about 8 meV per Sr atom), fcc Ag and α-Ga.", "Our list of phases has no other structure of this formula, so none was compared."], "caution": "Some of these results are doubtful; see the notes after them.", "values": {"formation_energy_eV_per_atom": -0.268, "energy_above_hull_meV_per_atom": 9, "cohesive_energy_eV_per_atom": 2.46, "band_gap_eV": 0.0, "states_at_fermi_level_per_eV_per_atom": 0.67, "unenhanced_sommerfeld_coefficient_mJ_per_K2_per_mol_of_atoms": 1.57, "density_g_per_cm3": 4.24, "volume_Å3_per_atom": 35.44, "magnetic_order": "ferromagnetic", "kind_of_order_is_decided_in_this_method": false, "dimensions_of_bonding": 3, "is_polar": false, "nearest_neighbours_Å": {"Ag–Ag": 2.81, "Sr–Ag": 3.39, "Sr–Ga": 3.54}, "neighbours": {"Sr1": "4 Ag at 3.39 Å, 8 Sr at 3.88 Å and 2 Ga at 3.96 Å", "Sr2": "3 Ag (1 at 3.39 and 2 at 3.40 Å), 2 Ga at 3.54 Å and 4 Sr (1 at 3.79, 2 at 3.88 and 1 at 4.16 Å)", "Ag": "1 Ag at 2.81 Å and 8 Sr (4 at 3.39 and 4 at 3.40 Å)", "Ga": "10 Sr (8 at 3.54 and 2 at 3.96 Å)"}, "lowest_mixture_of_other_formulas": [{"formula": "Sr5Ag2", "space_group": "C2/c", "share_of_atoms": 0.375, "formation_energy_eV_per_atom": -0.168, "structure_is_from": "Alexandria"}, {"formula": "Sr3Ag2", "space_group": "R-3", "share_of_atoms": 0.357, "formation_energy_eV_per_atom": -0.236, "structure_is_from": "the Materials Project"}, {"formula": "Sr8Ga7", "space_group": "P2_13", "share_of_atoms": 0.268, "formation_energy_eV_per_atom": -0.481, "structure_is_from": "the Materials Project"}], "energy_above_that_mixture_meV_per_atom": 9}, "structure": {"cell": {"a": 8.462, "c": 15.837}, "sites": [["Sr", "4c", 0, 0, 0], ["Sr", "16l", 0.1739, 0.6739, 0.1451], ["Ag", "8h", 0.3824, 0.8824, 0], ["Ga", "4a", 0, 0, 0.25]], "relaxed_in": "r²SCAN", "before_relaxation": {"source": "a calculated one from the Alexandria database", "space_group": "I4/mcm", "cell": {"a": 8.497, "c": 15.891}, "sites": [["Sr", "4c", 0, 0, 0], ["Sr", "16l", 0.1719, 0.6719, 0.1458], ["Ag", "8h", 0.3799, 0.8799, 0], ["Ga", "4a", 0, 0, 0.25]]}}, "notes_on_the_results": {"notes": ["The relaxed crystal is itself among the listed phases, one from Alexandria.", "The magnetic order is undecided, since a rougher run with opposed spins, which are slight within the atomic spheres, ended near or below parallel spins and wasn't followed up. DFT often gives a metal weak moments that the real one lacks, so this one's may not be real."]}, "run_times": {"relaxation_and_ground_state": ["The learned potential PET-MAD, first guess at the structure, which DFT may not use (16 atoms): 11 s on 4 vCPUs (Intel Xeon).", "r²SCAN single point, 4 runs (16 atoms): from 13 s (75 k-points, light settings) to 32 s (72 k-points, spin-polarised, light settings) on 4 vCPUs (AMD EPYC), summing to 99 s.", "r²SCAN single point, 9 runs (spin-polarised, light settings): from 13 s to 38 s (both of those: 16 atoms, 75 k-points) on 16 vCPUs, summing to 3.6 min.", "r²SCAN relaxation, 2 runs (16 atoms, spin-polarised): 38 s (200 k-points, 2 steps) and 39 s (75 k-points, 5 steps) on 16 vCPUs (AMD EPYC).", "r²SCAN single point with band energies (16 atoms, 200 k-points, bands at 61 k-points, spin-polarised): 65 s on 16 vCPUs (AMD EPYC).", "Together these used 1.7 vCPU-hours."]}}